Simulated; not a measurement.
{"formula": "PaNpVO6", "space_group": "P-31c", "property": "magnetic ground state among collinear orders", "method": {"name": "r²SCAN+U (U = 1 eV on Np and 1 eV on V)", "program": "dft", "known_error": "On oxides and halides with a U in our tests, it told rightly whether a magnet has a net moment or is an antiferromagnet in 158 of 184, missed measured ordered moments by 0.3 μB on average, and gave an order to 10 of 11 that really have none."}, "notes": ["The moments are spins alone, and a site's is that within a sphere whose radius is about 0.4 of its atom's shortest bond.", "The values with spin–orbit coupling rest on a further run, with no atom moved and the spins started along c. All the others leave it out. A small change in an actinide's spin doesn't show that the coupling matters little.", "Few compounds of Pa have been made, so a missing competing phase is likelier than usual.", "The moments on neptunium are the spins alone, without the orbital moment, which opposes the spin and is usually as large or larger. The real moments on neptunium, and their order, may be quite different, or they may vanish.", "In our tests on oxides, the gap in r²SCAN with a U missed measured ones by 0.5 eV on average, and was about as often too wide as too narrow."], "caution": "Some of these results are doubtful; see the notes after them.", "structure": {"cell": {"a": 5.447, "c": 9.634}, "sites": [["Pa", "2c", "1/3", "2/3", 0.25], ["Np", "2b", 0, 0, 0], ["V", "2d", "2/3", "1/3", 0.25], ["O", "12i", 0.0214, 0.3535, 0.6354]], "relaxed_in": "r²SCAN+U (U = 1 eV on Np and 1 eV on V)", "starting_structure": "a calculated one from the Alexandria database"}, "values": {"magnetic_order": "ferromagnetic", "kind_of_order_is_decided_in_this_method": true, "net_moment_μB_per_formula_unit": 5.0, "magnetisation_T": 0.47, "site_moments_μB": {"Pa": 0.05, "Np": 2.7, "V": 1.49}, "with_spin_orbit": {"sizes_of_spin_moments_μB": {"Np": 2.57, "V": 1.5}, "net_spin_moment_μB_per_formula_unit": 4.87}, "without_it_on_the_same_k_points": {"sizes_of_spin_moments_μB": {"Np": 2.7, "V": 1.49}, "net_spin_moment_μB_per_formula_unit": 5.0}, "list_of_orders": [{"order": "parallel spins", "energy_meV_per_magnetic_atom": 0}, {"order": "spins opposed in 1/3 of the Np–V pairs at 3.96 Å, none of the Np–Np pairs at 4.82 Å and 2/3 of the V–V pairs at 5.75 Å", "energy_meV_per_magnetic_atom": 9.6}, {"order": "spins opposed in 1/3 of the Np–V pairs at 3.96 Å, none of the Np–Np pairs at 4.82 Å and 1/3 of the V–V pairs at 5.75 Å", "energy_meV_per_magnetic_atom": 9.9}, {"order": "Np opposed to V (spins opposed in all of the Np–V pairs at 3.96 Å, none of the Np–Np pairs at 4.82 Å and none of the V–V pairs at 5.75 Å)", "energy_meV_per_magnetic_atom": 30}]}, "ground_state": {"method": "r²SCAN+U", "program": "dft", "energy_above_hull_meV_per_atom": 115}, "notes_on_the_results": {"notes": ["By their coarse meshes of k-points, the list's energies can be several meV off.", "This is the lowest state found from nine collinear starts. The list's distances and energies, per Np or V atom, are from rougher runs with fewer k-points, on the structure relaxed from parallel spins. With the two compared states relaxed and with the full k-points, the best other state lies 8.4 meV per Np or V atom higher. The gap depends on the magnetic order: on the k-points of the final runs in r²SCAN+U, an order with opposed spins at +8.4 meV per Np or V atom has a gap about 0.4 eV wider than the given order's. The list leaves out further states, from +15.2 up.", "The electrons with a U may settle in several states, and this is the lowest that a search found in this cell. A run that starts from free atoms' orbitals, with high parallel spins, ends instead in a metal. That lies 86 meV per atom above the lowest state that a search of the orbitals finds, with both on a starting guess that a learned potential had relaxed and DFT hadn't."]}}